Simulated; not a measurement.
{"formula": "TlAlSiO4", "space_group": "Pnma", "property": "electronic permittivity and Born charges", "method": {"name": "HSE06 perturbation theory, with the ions held, on the structure from r²SCAN", "program": "dft", "known_error": "In our tests of HSE06 on 19 crystals without moments, the electronic permittivity was typically 2% from the measured one, and at worst 35% too low."}, "notes": ["The indices and the reflectance, at normal incidence, hold well below the gap and above the vibrations, and the polarisability is by Clausius and Mossotti's relation. A single permittivity is a mean over directions, and the single index and the reflectance follow from the mean electronic permittivity. The principal indices are listed lowest first, and the birefringence is their spread.", "Tensors have x along a and y in the plane of a and b, and a Born tensor is that of the atom at its site's listed position, with a row for each direction of the field. An element's sites are numbered in the structure's order.", "The structure's stability wasn't tested in HSE06.", "The values leave out spin–orbit coupling.", "The remaining notes are on the crystal's structure and ground state.", "The gap in r²SCAN is typically 20 to 30% too narrow, by our tests.", "With spin–orbit coupling a gap in r²SCAN is usually too narrow, so it needn't be nearer the real one than the gap without."], "caution": "The crystal's structure or ground state is in some doubt; see the notes after the results.", "values": {"electronic_permittivity": 3.02, "refractive_index": 1.74, "principal_refractive_indices": [1.723, 1.737, 1.754], "birefringence": 0.031, "reflectance_below_the_gap": 0.073, "electronic_polarisability_Å3_per_formula_unit": 10.1, "electronic_permittivity_tensor": [[3.08, 0, 0], [0, 2.97, 0], [0, 0, 3.02]], "born_charges_e": [{"site": "Tl", "mean": 1.72, "tensor": [[1.7, 0, 0.05], [0, 1.7, 0], [0.06, 0, 1.76]]}, {"site": "Al", "mean": 2.86, "tensor": [[2.91, 0, -0.12], [0, 2.82, 0], [-0.13, 0, 2.87]]}, {"site": "Si", "mean": 3.19, "tensor": [[3.36, 0, -0.1], [0, 3.07, 0], [-0.08, 0, 3.15]]}, {"site": "O1", "mean": -1.9, "tensor": [[-2.91, 0, 0.05], [0, -1.37, 0], [0.07, 0, -1.43]]}, {"site": "O2", "mean": -1.92, "tensor": [[-1.49, 0, -0.35], [0, -1.57, 0], [-0.29, 0, -2.69]]}, {"site": "O3", "mean": -1.98, "tensor": [[-1.78, -0.08, -0.06], [-0.06, -2.32, -0.16], [-0.05, -0.23, -1.83]]}]}, "measured": ["Measured on TlAlSiO4 (phase not stated): refractive index 1.755 (at 589 nm, least principal value)."], "structure": {"cell": {"a": 8.198, "b": 5.408, "c": 9.51}, "sites": [["Tl", "4c", 0.009, 0.25, 0.1834], ["Al", "4c", 0.3079, 0.25, 0.9124], ["Si", "4c", 0.2087, 0.25, 0.5731], ["O", "4c", 0.0148, 0.25, 0.562], ["O", "4c", 0.269, 0.25, 0.734], ["O", "8d", 0.2146, 0.5075, 0.9932]], "relaxed_in": "r²SCAN", "starting_structure": "a measured one from the Crystallography Open Database"}, "ground_state": {"method": "r²SCAN", "program": "dft", "energy_above_hull_meV_per_atom": 0, "magnetic_order": "none"}, "notes_on_the_results": {"notes": ["The remaining notes are on the crystal's structure and ground state.", "The crystal's relaxation began in space group P2_1/c with 28 atoms in the primitive cell, and ended within 0.03 Å of the higher symmetry of space group Pnma.", "Learned potentials relaxed some other structures of this formula and put them higher, and DFT didn't calculate them, so one may still be lower."]}, "run_times": {"this_property": ["HSE06 single point (28 atoms, 8 k-points): 23 s on 16 vCPUs (AMD EPYC).", "HSE06 DFPT permittivity and Born charges with their ground state (28 atoms, 8 k-points, further k-points of its own for the field's response): 2.2 min on 16 vCPUs (AMD EPYC).", "Together these used 42 vCPU-minutes."]}}